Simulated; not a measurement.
{"formula": "BaClF", "space_group": "P4/nmm", "property": "relaxed structure and ground state", "method": {"name": "PBE0", "program": "dft", "in_general": "The crystal is relaxed with density functional theory in a plane-wave PAW code, using PBE0, a hybrid functional with a quarter of exact exchange, with spin. DFT starts from a learned potential's guess (PET-MAD or PET-OMat) where that lies near the starting structure, and from the starting structure too where the guess goes far. A few collinear magnetic orders are tried wherever a moment survives, and the relaxation keeps the starting symmetry unless such an order lowers it. All this is at 0 K, for perfectly ordered crystals, without zero-point energy, spin–orbit coupling, a Hubbard U or long-range dispersion forces. Here r²SCAN relaxes each crystal first and searches its magnetic orders. PBE0 then relaxes it again on a coarser k-mesh, and its energy is corrected to the usual mesh by the change that r²SCAN shows between the two. In HSE06, where we tested it, that leaves an error of about 2 meV per atom in an insulator, and up to 20 in a metal. Where both functionals give a crystal no moments and a gap of over 0.15 eV, and r²SCAN shows that the coarser mesh displaces its structure, that is corrected in the same way."}, "values": {"volume_Å3_per_atom": 23.57, "density_g_per_cm3": 4.5, "formation_energy_eV_per_atom": -3.483, "band_gap_eV": 7.59, "least_direct_gap_eV": 7.59, "magnetic_order": "none"}, "structure": {"origin_choice": 2, "cell": {"a": 4.412, "c": 7.266}, "sites": [["Ba", "2c", 0.25, 0.25, 0.2034], ["Cl", "2c", 0.25, 0.25, 0.6476], ["F", "2a", 0.75, 0.25, 0]], "relaxed_in": "PBE0", "starting_structure": "a measured one from the Crystallography Open Database", "before_relaxation": {"space_group": "P4/nmm", "origin_choice": 2, "cell": {"a": 4.394, "c": 7.225}, "sites": [["Ba", "2c", 0.25, 0.25, 0.2049], ["Cl", "2c", 0.25, 0.25, 0.6472], ["F", "2a", 0.75, 0.25, 0]]}}, "measured": ["Measured at an unlisted temperature: a = 4.394 Å and c = 7.225 Å (Sauvage, Acta Crystallographica B, 1974; COD 9013891). The relaxed volume is 1.4% larger. In the measured cell, the relaxed fractional coordinates put every atom within 0.02 Å of its measured place."], "notes_on_the_results": {"notes": ["Relaxed BaClF: space group P4/nmm, 6 atoms in the primitive cell, 23.57 Å³ per atom, 4.50 g/cm³", "Neighbours: Ba has 4 F at 2.66 Å and 5 Cl (1 at 3.23 and 4 at 3.30 Å) [1 more Cl at 4.04 Å]. Cl has 5 Ba (1 at 3.23 and 4 at 3.30 Å). F has 4 Ba at 2.66 Å.", "Formation energy: −3.483 eV per atom, from bcc Ba (space group Im-3m), Cl₂ molecules and F₂ molecules.", "Magnetism: no moments.", "r²SCAN had relaxed the crystal to 23.42 Å³ per atom.", "Band gap (PBE0): 7.59 eV, direct, at Γ. On this structure r²SCAN's gap is 5.96 eV, and direct."]}, "run_times": {"this_calculation": ["r²SCAN single point, 4 runs (6 atoms): from 2 s (32 k-points) to 6 s (64 k-points, spin-polarised) on 4 vCPUs (AMD EPYC), summing to 14 s.", "r²SCAN relaxation (6 atoms, 64 k-points, 5 steps): 10 s on 4 vCPUs (AMD EPYC).", "PBE0 relaxation (6 atoms, 32 k-points, 3 steps): 27 s on 16 vCPUs (AMD EPYC).", "r²SCAN single point with band energies, 2 runs (6 atoms, 64 k-points): 2 s (bands at 3 k-points) and 4 s (bands at 63 k-points) on 4 vCPUs (AMD EPYC).", "PBE0 single point (6 atoms, 75 k-points): 7 s on 16 vCPUs (AMD EPYC).", "Together these used 11 vCPU-minutes."]}}